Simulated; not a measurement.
{"material": "P6/mmm YCu₅(10-10) on I4/mmm NbPd₃(001)", "family": "joints between two conductors", "design": {"substrate": "NbPd3", "film": "YCu5", "fit": 1}, "method": "One abrupt interface between two stoichiometric slabs in vacuum, at 0 K, with the film strained to the substrate. Indices are on the axes of each space group's standard setting. Each crystal was relaxed beforehand in r²SCAN+rVV10 in VASP. The learned potential PET-MAD ranked its faces and endings, and with D3 chose the arrangement, and but for magnetic metals and some other magnets set the film's thinning and inner displacements and each slab's far face, which DFT holds as they are. r²SCAN+rVV10 in our DFT code (PAW, 480 eV, dipole correction) relaxed up to 6 Å on each side of the interface, and the same atoms of each slab alone, for up to three pairs of endings. The values are those of the pair with the highest work of separation less the cost of its two cuts, which is the potential's less what the bare slabs gain in DFT.", "check_against_measurements": {"summary": "The works were compared with published values for 30 pairs. The 6 pairs of solid elements, whose values rest on estimated surface energies, were 0.27 J/m² off (root mean square), but the 24 of a metal on a carbide, nitride or boride, mostly measured as liquid drops and then raised by 28% (the median by which the solid metals' calculated surface energies exceed their liquids' measured surface tensions), were 1.3 J/m² too high on average, and their differences hardly beat predicting none (1.15 against 1.26 J/m²). The work functions of 41 faces, nearly all of elements, were 0.31 eV off, and 0.11 eV too low on average. Works between other compounds, and the distance, are unchecked. About a fifth of the library was added after this comparison: most of its magnets, ordered alloys and semimetals, every crystal of over 24 atoms, and those with Pr, Nd or a noble gas.", "properties": {"work of separation": {"bar": "missed, with an error in a change of 1.18 J/m², against a bar of 0.45 and 1.44 for predicting no change", "least_change_taken_as_resolved": "1.45 J/m²"}, "contact potential": {"bar": "missed, with an error in a change of 0.41 eV, against a bar of 0.30 and 0.82 for predicting no change", "least_change_taken_as_resolved": "0.45 eV"}}}, "warnings": ["Nothing tests how far the two crystals would react in time, or whether this interface could be grown. Other faces, endings or oxygen contents can give very different values."], "substrate": {"formula": "NbPd3", "space_group": "I4/mmm", "lattice_lengths_A": [3.896, 3.896, 7.995], "face": "(001)", "cells_in_the_ending": 1, "outer_planes_before_relaxing": "NbPd, Pd₂ at 2.0 Å", "on_the_relaxed_bare_face": "each element's outermost atom lies at a depth of 0.0 Å for Pd and 0.0 Å for Nb", "bare_work_function_eV": 4.72}, "film": {"formula": "YCu5", "space_group": "P6/mmm", "lattice_lengths_A": [4.995, 4.995, 4.01], "face": "(10-10)", "cells_in_the_ending": 1, "outer_planes_before_relaxing": "Cu, Cu₂ at 0.7 Å, Cu at 1.4 Å, YCu at 2.9 Å", "on_the_relaxed_bare_face": "each element's outermost atom lies at a depth of 0.0 Å for Cu and 2.7 Å for Y", "note": "The lattice lengths are the unstrained crystal's, and the bare levels the strained film's.", "bare_work_function_eV": 4.36}, "fit": "3 cells of YCu₅(10-10) on 4 of NbPd₃(001), with [0001] along [100], in 60.7 Å² and 102 atoms; the film is strained by +4.0% and −2.8% in the plane and −0.3% along its normal", "values": {"work_of_separation_J_per_m2": 3.57, "shortest_distance_across_A": 2.36, "contact_potential_eV": -0.36}, "standard_errors": {"work_of_separation_J_per_m2": 0.04, "contact_potential_eV": 0.29, "shortest_distance_across_A": 0.04}, "definitions": {"work_of_separation_J_per_m2": "The energy to part the interface into two relaxed slabs, with the film still strained.", "shortest_distance_across_A": "The shortest distance between an atom of the substrate and one of the film.", "contact_potential_eV": "The film's work function less the substrate's, on the bare faces that join.", "standard_errors": "Rough allowances for tied endings, a field in a slab, charge in r²SCAN's bands or a semimetal's gap on the k-mesh. They aren't statistical, and leave out the method's own error."}, "search": ["the learned potential PET-MAD, with D3's dispersion, relaxed 32 placings of 4 pairs of endings, and has a work of separation of 3.96 J/m² for this one", "NbPd₃ ends, before relaxing and in one cell of its face, in NbPd, Pd₂ at 2.0 Å", "YCu₅ ends, before relaxing and in one cell of its face, in Cu, Cu₂ at 0.7 Å, Cu at 1.4 Å, YCu at 2.9 Å"], "other_endings": ["in the same DFT with NbPd₃ ending in Pd₂, NbPd at 2.0 Å and YCu₅ ending in YCu, Cu at 1.4 Å, Cu₂ at 2.2 Å, Cu at 2.9 Å, which ranks 0.07 J/m² behind: contact potential −0.95 eV and work of separation 3.48 J/m², with a bare work function of 4.38 eV for NbPd₃, a bare work function of 3.43 eV for YCu₅ and Cu–Pd nearest across (its joined cell's furthest atom, of Y, moved 1.95 Å; less sure, for a rearranged joined cell)", "in the same DFT with YCu₅ ending in YCu, Cu at 1.4 Å, Cu₂ at 2.2 Å, Cu at 2.9 Å, which ranks 0.26 J/m² behind: contact potential −1.29 eV and work of separation 3.29 J/m², with a bare work function of 3.43 eV for YCu₅ and Cu–Nb nearest across (its joined cell's furthest atom, of Cu, moved 0.38 Å)", "another pair of endings ties with the first, in this ranking or in the potential's alone, so its values could have come first"], "bonding": "shortest distance across 2.36 Å (Cu–Pd, the film's atom first); contacts within 1.17 times their covalent radii and 0.7 Å of both atoms' shortest: Cu–Pd 29.6 per nm² at 2.36–2.84 Å, Cu–Nb 26.3 per nm² at 2.63–3.01 Å", "structure": {"cell_A": [[3.896, 0.0, 0.0], [0.0, 15.585, 0.0], [0.0, 0.0, 35.84]], "symbols": "Pd Pd Nb Pd Pd Pd Nb Pd Pd Pd Nb Pd Pd Pd Nb Pd Pd Pd Nb Pd Pd Pd Nb Pd Pd Pd Nb Pd Pd Pd Nb Pd Pd Pd Nb Pd Pd Pd Nb Pd Pd Pd Nb Pd Pd Pd Nb Pd Y Cu Cu Cu Cu Cu Y Cu Cu Cu Cu Cu Y Cu Cu Cu Cu Cu Y Cu Cu Cu Cu Cu Y Cu Cu Cu Cu Cu Y Cu Cu Cu Cu Cu Y Cu Cu Cu Cu Cu Y Cu Cu Cu Cu Cu Y Cu Cu Cu Cu Cu", "substrate_atoms": 48, "positions_from_the_learned_potential_A": [[1.95, 0.0, 6.52], [0.0, 1.95, 6.52], [0.0, 0.0, 8.37], [1.95, 1.95, 8.39], [0.0, 1.95, 10.4], [1.95, 0.0, 10.39], [1.95, 1.93, 12.35], [3.9, 15.56, 12.39], [1.95, 0.0, 14.41], [0.0, 1.95, 14.33], [0.0, 0.11, 16.35], [1.95, 2.17, 16.33], [1.95, 3.9, 6.52], [0.0, 5.85, 6.52], [0.0, 3.9, 8.37], [1.95, 5.85, 8.39], [0.0, 5.84, 10.4], [1.95, 3.9, 10.39], [1.95, 5.87, 12.34], [3.9, 3.9, 12.33], [1.95, 3.89, 14.24], [0.0, 5.84, 14.33], [3.9, 3.9, 16.26], [1.95, 5.63, 16.32], [1.95, 7.8, 6.52], [0.0, 9.74, 6.52], [0.0, 7.8, 8.37], [1.95, 9.74, 8.39], [0.0, 9.74, 10.4], [1.95, 7.79, 10.39], [1.95, 9.74, 12.4], [3.9, 7.82, 12.39], [1.95, 7.79, 14.41], [0.0, 9.72, 14.47], [0.0, 7.67, 16.34], [1.95, 9.58, 16.7], [1.95, 11.69, 6.52], [0.0, 13.64, 6.52], [0.0, 11.69, 8.37], [1.95, 13.64, 8.39], [0.0, 13.64, 10.4], [1.95, 11.69, 10.39], [1.95, 13.63, 12.4], [0.0, 11.69, 12.42], [1.95, 11.69, 14.44], [0.0, 13.65, 14.47], [0.0, 11.68, 16.29], [1.95, 13.8, 16.67], [1.95, 6.5, 29.24], [3.89, 9.1, 29.32], [1.95, 9.1, 27.92], [0.0, 7.79, 27.22], [0.0, 5.21, 27.23], [1.95, 6.5, 26.46], [1.95, 9.1, 25.06], [0.0, 6.5, 25.07], [1.95, 6.5, 23.67], [0.0, 5.2, 22.94], [0.0, 7.8, 22.94], [1.95, 3.91, 22.17], [1.95, 6.34, 20.71], [0.0, 9.3, 20.89], [1.95, 9.25, 19.43], [0.0, 7.89, 19.09], [0.0, 5.54, 18.37], [1.95, 7.23, 18.05], [1.95, 1.3, 29.24], [3.89, 3.9, 29.32], [1.95, 3.9, 27.92], [0.0, 2.6, 27.22], [0.0, 0.02, 27.23], [1.95, 1.31, 26.46], [1.95, 3.91, 25.06], [0.0, 1.3, 25.07], [1.95, 1.31, 23.67], [0.0, 0.01, 22.94], [0.0, 2.61, 22.94], [1.95, 14.36, 22.2], [1.95, 1.49, 20.71], [0.0, 3.91, 20.45], [1.95, 3.91, 18.54], [0.0, 2.27, 18.37], [0.0, 15.52, 19.11], [1.95, 0.55, 18.05], [1.95, 11.69, 29.24], [3.89, 14.29, 29.32], [1.95, 14.29, 27.92], [0.0, 12.99, 27.22], [0.0, 10.41, 27.23], [1.95, 11.7, 26.46], [1.95, 14.3, 25.06], [0.0, 11.69, 25.07], [1.95, 11.7, 23.67], [0.0, 10.4, 22.94], [0.0, 13.0, 22.94], [1.95, 9.04, 22.21], [1.95, 11.69, 20.86], [0.0, 14.07, 20.89], [1.95, 14.14, 19.43], [0.0, 13.04, 18.56], [0.0, 10.38, 18.59], [1.95, 11.7, 18.07]], "relaxed_positions_A": [[1.95, 0.0, 6.52], [0.0, 1.95, 6.52], [0.0, 0.0, 8.37], [1.95, 1.95, 8.39], [0.0, 1.95, 10.4], [1.95, 0.0, 10.39], [1.95, 1.93, 12.33], [3.9, 15.55, 12.39], [1.95, 0.01, 14.41], [0.0, 1.95, 14.32], [0.0, 0.14, 16.33], [1.95, 2.2, 16.35], [1.95, 3.9, 6.52], [0.0, 5.85, 6.52], [0.0, 3.9, 8.37], [1.95, 5.85, 8.39], [0.0, 5.84, 10.4], [1.95, 3.9, 10.39], [1.95, 5.87, 12.33], [3.9, 3.9, 12.33], [1.95, 3.9, 14.24], [0.0, 5.84, 14.32], [3.9, 3.9, 16.26], [1.95, 5.6, 16.34], [1.95, 7.8, 6.52], [0.0, 9.74, 6.52], [0.0, 7.8, 8.37], [1.95, 9.74, 8.39], [0.0, 9.74, 10.4], [1.95, 7.79, 10.39], [1.95, 9.75, 12.4], [3.9, 7.83, 12.39], [1.95, 7.78, 14.41], [0.0, 9.72, 14.49], [0.0, 7.66, 16.33], [1.95, 9.55, 16.71], [1.95, 11.69, 6.52], [0.0, 13.64, 6.52], [0.0, 11.69, 8.37], [1.95, 13.64, 8.39], [0.0, 13.64, 10.4], [1.95, 11.69, 10.39], [1.95, 13.63, 12.4], [0.0, 11.69, 12.42], [1.95, 11.69, 14.45], [0.0, 13.66, 14.49], [0.0, 11.69, 16.3], [1.95, 13.83, 16.71], [1.95, 6.5, 29.28], [3.89, 9.09, 29.36], [1.95, 9.1, 27.97], [0.0, 7.79, 27.26], [0.0, 5.21, 27.27], [1.95, 6.5, 26.51], [1.95, 9.1, 25.1], [0.0, 6.5, 25.11], [1.95, 6.5, 23.71], [0.0, 5.2, 22.98], [0.0, 7.8, 22.98], [1.95, 3.9, 22.17], [1.95, 6.37, 20.75], [0.0, 9.29, 20.92], [1.95, 9.24, 19.44], [0.0, 7.93, 19.06], [0.0, 5.55, 18.37], [1.95, 7.21, 18.07], [1.95, 1.3, 29.28], [3.89, 3.9, 29.36], [1.95, 3.9, 27.97], [0.0, 2.59, 27.26], [0.0, 0.02, 27.27], [1.95, 1.31, 26.51], [1.95, 3.91, 25.1], [0.0, 1.3, 25.11], [1.95, 1.31, 23.71], [0.0, 0.01, 22.98], [0.0, 2.6, 22.98], [1.95, 14.35, 22.25], [1.95, 1.44, 20.75], [0.0, 3.9, 20.49], [1.95, 3.9, 18.55], [0.0, 2.25, 18.37], [0.0, 15.47, 19.07], [1.95, 0.58, 18.07], [1.95, 11.69, 29.28], [3.89, 14.29, 29.36], [1.95, 14.29, 27.97], [0.0, 12.98, 27.26], [0.0, 10.41, 27.27], [1.95, 11.7, 26.51], [1.95, 14.3, 25.1], [0.0, 11.69, 25.11], [1.95, 11.7, 23.71], [0.0, 10.4, 22.98], [0.0, 13.0, 22.98], [1.95, 9.04, 22.26], [1.95, 11.69, 20.87], [0.0, 14.09, 20.92], [1.95, 14.14, 19.44], [0.0, 13.01, 18.6], [0.0, 10.39, 18.61], [1.95, 11.69, 18.07]], "largest_force_eV_per_A": 0.02}, "run_times": ["structure search with the learned potential PET-MAD and D3 (102 atoms): 261 s on 16 vCPUs (AMD EPYC).", "r²SCAN+rVV10 relaxation of a slab in our DFT code, 7 runs (48 to 102 atoms): 55 to 1,306 s each on 16 vCPUs (AMD EPYC, Intel Xeon).", "r²SCAN+rVV10 single point of a slab in our DFT code, 7 runs (48 to 102 atoms): 39 to 221 s each on 16 vCPUs (AMD EPYC, Intel Xeon)."]}